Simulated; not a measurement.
{"formula": "LaCuNb2O7Br", "space_group": "P4/mmm", "property": "phonon spectrum", "method": {"name": "harmonic phonons by finite displacements in r²SCAN", "program": "Our DFT code for the forces and phonopy 4.13 for the interpolation, with our own scripts for the force constants and sums", "known_error": "In our tests of r²SCAN, 11 of 136 crystals with a measured structure had an imaginary mode, and in 7 crystals whose lowest mode was at 20i to 73i cm⁻¹, VASP's lay within 9 cm⁻¹ of it."}, "notes": ["The force constants are from frozen waves at 8 distinct wavevectors, on a superlattice that is at least 7 Å across.", "Its magnetic state has less symmetry than its space group, as has any distortion that comes with it, which can split modes, and where it makes two kinds of one named point, the softer is listed.", "The LO–TO splitting is from Born charges and ε∞ found by perturbation theory in our DFT code with PBEsol+U, on the crystal as relaxed in PBEsol+U, with a U of 7 eV on Cu, so the longitudinal modes and the highest frequency are less sure than the rest.", "The optical frequencies at Γ are without the shift of the longitudinal modes.", "The zone's boundary is listed only where a wave doubles the cell.", "The dispersion's lines are in the reciprocal axes of the conventional cell, and run from Γ up to the wave that doubles the primitive cell. A point with * is interpolated, which is least sure for the lowest branches, and can make a real mode imaginary. At ζ = 0 the longitudinal modes have their shift for that direction. On a superlattice under 10 Å across, a low mode with * can be off by half or more, as one was in our test of HfVGe. The moments make some equivalent directions unlike. Each line is only one of those, and its indices don't say which.", "A negative frequency is an imaginary one.", "The remaining notes are on the crystal's structure and ground state.", "A real form can lie above another if it is made at high pressure or temperature. DFT can also misrank two forms, as r²SCAN puts rutile above anatase, and hcp Co above bcc.", "r²SCAN can choose the wrong magnetic order, or give one to a crystal that really has none."], "caution": "Some of these results are doubtful; see the notes after them.", "values": {"has_imaginary_modes": true, "most_imaginary_frequency_cm-1": -106, "most_imaginary_at": "X", "highest_frequency_cm-1": 1011, "optical_frequencies_at_gamma_cm-1": [55, 55, 60, 62, 78, 91, 91, 106, 106, 161, 163, 172, 191, 192, 205, 248, 249, 253, 253, 285, 291, 292, 314, 326, 428, 478, 517, 580, 581, 597, 598, 937, 998], "highest_longitudinal_frequency_at_gamma_cm-1": 1006, "frequencies_at_zone_boundary_cm-1": {"X": [-106, 49, 54, 71, 80, 101, 102, 109, 117, 118, 137, 138, 186, 225, 245, 253, 259, 263, 280, 285, 292, 311, 324, 347, 359, 382, 398, 400, 474, 511, 556, 576, 767, 775, 938, 947], "R": [-106, -26, 77, 80, 86, 91, 94, 101, 113, 116, 118, 186, 199, 223, 236, 240, 265, 267, 273, 289, 297, 311, 322, 324, 356, 388, 406, 407, 473, 511, 556, 576, 767, 776, 937, 950], "M": [-91, -91, -32, 65, 68, 69, 82, 104, 104, 113, 119, 138, 138, 188, 188, 258, 259, 261, 345, 351, 351, 360, 361, 367, 367, 426, 428, 442, 442, 459, 557, 565, 821, 839, 945, 953], "A": [-90, -90, -32, 56, 58, 69, 82, 102, 102, 113, 128, 128, 166, 208, 228, 228, 229, 229, 358, 358, 360, 361, 362, 363, 366, 425, 429, 441, 442, 459, 557, 565, 819, 842, 948, 952], "Z": [27, 27, 52, 52, 59, 60, 68, 84, 84, 99, 110, 110, 131, 161, 162, 191, 192, 214, 241, 241, 264, 264, 285, 289, 289, 314, 341, 472, 486, 578, 580, 581, 597, 598, 993, 1011]}, "dispersion_cm-1": {"(ζ, 0, 0)": {"ζ = 0": [0, 0, 0, 55, 55, 60, 69, 78, 91, 102, 106, 106, 163, 172, 191, 192, 205, 235, 248, 249, 253, 285, 289, 291, 314, 326, 382, 428, 478, 517, 580, 581, 598, 690, 937, 998], "ζ = 1/4*": [-63, 43, 58, 64, 69, 81, 100, 107, 109, 117, 144, 168, 193, 209, 225, 227, 231, 246, 262, 269, 270, 284, 292, 309, 335, 354, 387, 398, 489, 490, 571, 588, 701, 735, 936, 965], "ζ = 1/2": [-106, 49, 54, 71, 80, 101, 102, 109, 117, 118, 137, 138, 186, 225, 245, 253, 259, 263, 280, 285, 292, 311, 324, 347, 359, 382, 398, 400, 474, 511, 556, 576, 767, 775, 938, 947]}, "(ζ, ζ, 0)": {"ζ = 0": [0, 0, 0, 55, 55, 61, 68, 78, 91, 102, 106, 106, 162, 172, 191, 192, 205, 235, 248, 249, 253, 285, 289, 292, 314, 326, 382, 428, 478, 517, 580, 581, 597, 691, 937, 998], "ζ = 1/4*": [43, 62, 73, 73, 76, 82, 88, 102, 133, 142, 172, 172, 179, 190, 201, 222, 225, 273, 278, 283, 313, 314, 314, 321, 346, 394, 402, 402, 472, 479, 571, 584, 750, 770, 936, 954], "ζ = 1/2": [-91, -91, -32, 65, 68, 69, 82, 104, 104, 113, 119, 138, 138, 188, 188, 258, 259, 261, 345, 351, 351, 360, 361, 367, 367, 426, 428, 442, 442, 459, 557, 565, 821, 839, 945, 953]}, "(0, 0, ζ)": {"ζ = 0": [0, 0, 0, 55, 55, 60, 62, 78, 91, 91, 106, 106, 161, 163, 173, 191, 192, 205, 248, 249, 253, 253, 285, 291, 292, 314, 341, 474, 478, 572, 580, 581, 597, 598, 998, 1006], "ζ = 1/4*": [18, 18, 50, 54, 54, 59, 61, 81, 87, 87, 108, 108, 156, 161, 162, 191, 192, 211, 243, 243, 260, 260, 285, 290, 290, 314, 341, 472, 483, 575, 580, 581, 597, 598, 995, 1009], "ζ = 1/2": [27, 27, 52, 52, 59, 60, 68, 84, 84, 99, 110, 110, 131, 161, 162, 191, 192, 214, 241, 241, 264, 264, 285, 289, 289, 314, 341, 472, 486, 578, 580, 581, 597, 598, 993, 1011]}}, "density_of_states": {"bin_width_cm-1": 100, "percent_of_modes": [16, 19, 20, 15, 10, 6, 1, 4, 1, 6, 0], "percent_imaginary": 2.8}, "mean_frequency_cm-1": null, "zero_point_energy_meV_per_atom": null, "vibrational_entropy_J_per_K_mol_atoms": null, "isochoric_heat_capacity_J_per_K_mol_atoms": null}, "structure": {"cell": {"a": 3.894, "c": 11.702}, "sites": [["La", "1a", 0, 0, 0], ["Cu", "1d", 0.5, 0.5, 0.5], ["Nb", "2h", 0.5, 0.5, 0.1917], ["O", "1c", 0.5, 0.5, 0], ["O", "2h", 0.5, 0.5, 0.3435], ["O", "4i", 0, 0.5, 0.1554], ["Br", "1b", 0, 0, 0.5]], "relaxed_in": "r²SCAN", "starting_structure": "a calculated one from the Materials Project"}, "ground_state": {"method": "r²SCAN", "program": "our DFT code", "energy_above_hull_meV_per_atom": 37, "magnetic_order": "antiferromagnetic"}, "notes_on_the_results": {"notes": ["There are imaginary modes at 6 of the 8 wavevectors that were calculated. The lowest calculated mode is 106i cm⁻¹ at X. It has 100% of its kinetic energy on Br, and moves the atoms mostly perpendicular to c. Br moves furthest. So the crystal would distort at 0 K, unless zero-point motion prevents it. Heat can make such a structure stable, which harmonic phonons can't show.", "The sums over the modes don't count as values, since they need every mode to be real. With every imaginary mode, which is 2.8% of all, taken as a real one of the same size, the sums over the zone give a mean frequency of 315 cm⁻¹, a zero-point energy of 58.7 meV per atom, and at 298 K an entropy of 25.3 and a heat capacity of 20.0 J/(K·mol of atoms). The lowest gap in the spectrum runs from 842 to 935 cm⁻¹.", "The forces are those of its calculated antiferromagnetic order at 0 K.", "The remaining notes are on the crystal's structure and ground state.", "Another structure of this formula, one from the Materials Project in space group Pbam, lies 10 meV per atom below the crystal.", "Without a U, the gap in r²SCAN of a compound with moments on an open d shell can be several times too narrow."]}, "run_times": {"this_property": ["Our DFT code, r²SCAN single point, 61 runs (spin-polarised): from 20 s (24 atoms, 144 k-points) to 1.8 min (48 atoms, 72 k-points) on 16 vCPUs, summing to 76 min.", "Our DFT code, PBEsol+U single point, 4 runs (24 atoms, spin-polarised): from 12 s (18 k-points, light settings) to 15 s (24 k-points) on 4 vCPUs (AMD EPYC), summing to 53 s.", "Our DFT code, PBEsol+U single point, 2 runs (24 atoms, spin-polarised): 13 s (120 k-points) and 20 s (144 k-points) on 16 vCPUs.", "Our DFT code, PBEsol+U search for the lowest filling of the orbitals, 2 runs (24 atoms, 12 k-points, spin-polarised, light settings): 13 to 29 s each on 4 vCPUs (AMD EPYC).", "Our DFT code, PBEsol+U relaxation (24 atoms, 48 k-points, spin-polarised, 5 steps): 16 s on 16 vCPUs (AMD EPYC).", "Our DFT code, PBEsol+U single point with band energies, 3 runs (24 atoms, 120 k-points, spin-polarised): from 20 s (bands at 34 k-points) to 31 s (bands at 83 k-points) on 16 vCPUs (AMD EPYC), summing to 75 s.", "Our DFT code, PBEsol+U DFPT permittivity and Born charges with their ground state (24 atoms, 120 k-points, further k-points of its own for the field's response, spin-polarised): 3.9 min on 16 vCPUs (AMD EPYC).", "phonopy, phonon spectrum and thermal properties from given force constants (12 atoms): 3 s on 4 vCPUs (AMD EPYC).", "phonopy, phonon density of states from given force constants (12 atoms): 2 s on 4 vCPUs (AMD EPYC).", "phonopy, phonon dispersion from given force constants (12 atoms): 1 s on 4 vCPUs (AMD EPYC).", "Together these used 22 vCPU-hours."]}}